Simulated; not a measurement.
{"formula": "C7H9BrClNO4", "space_group": "P-1", "property": "electric field gradients and quadrupole couplings", "method": {"name": "r²SCAN+rVV10", "program": "dft", "known_error": "In our tests on 74 crystals, 83 quadrupole couplings of various elements lay typically 10% from the measured ones, and within 25% four times in five, though small ones can be far off."}, "notes": ["The gradients are for atoms at rest. Vzz is the tensor's principal value of largest size. A coupling is the size of eQVzz/h, for the isotope's tabulated quadrupole moment Q (Stone, IAEA, INDC(NDS)-0833, 2021). A site's number counts its element's sites in the structure's order.", "Our tests had no ²H, and no ¹⁴N in a molecule. Where water or a CH₃, NH₃ or NH₄ group turns, a measured coupling is an average, and can be far smaller.", "The remaining notes are on the crystal's structure and ground state.", "In a crystal of molecules, the gap in r²SCAN+rVV10 was typically 35 to 45% narrower than by G₀W₀ in our tests."], "values": {"sites": {"C1": {"Vzz_1e21_V_per_m2": -3.14, "asymmetry": 0.63}, "C2": {"Vzz_1e21_V_per_m2": 2.64, "asymmetry": 0.19}, "C3": {"Vzz_1e21_V_per_m2": 2.58, "asymmetry": 0.14}, "C4": {"Vzz_1e21_V_per_m2": 2.4, "asymmetry": 0.05}, "C5": {"Vzz_1e21_V_per_m2": -3.3, "asymmetry": 0.8}, "C6": {"Vzz_1e21_V_per_m2": 2.74, "asymmetry": 0.14}, "C7": {"Vzz_1e21_V_per_m2": 1.09, "asymmetry": 0.38}, "H1": {"Vzz_1e21_V_per_m2": 2.89, "asymmetry": 0.07, "isotope": "2H", "quadrupole_coupling_size_MHz": 0.2, "highest_NQR_line_MHz": 0.153}, "H2": {"Vzz_1e21_V_per_m2": 2.7, "asymmetry": 0.03, "isotope": "2H", "quadrupole_coupling_size_MHz": 0.187, "highest_NQR_line_MHz": 0.142}, "H3": {"Vzz_1e21_V_per_m2": 2.77, "asymmetry": 0.09, "isotope": "2H", "quadrupole_coupling_size_MHz": 0.192, "highest_NQR_line_MHz": 0.148}, "H4": {"Vzz_1e21_V_per_m2": 2.82, "asymmetry": 0.08, "isotope": "2H", "quadrupole_coupling_size_MHz": 0.195, "highest_NQR_line_MHz": 0.15}, "H5": {"Vzz_1e21_V_per_m2": 2.9, "asymmetry": 0.04, "isotope": "2H", "quadrupole_coupling_size_MHz": 0.2, "highest_NQR_line_MHz": 0.152}, "H6": {"Vzz_1e21_V_per_m2": 2.7, "asymmetry": 0.03, "isotope": "2H", "quadrupole_coupling_size_MHz": 0.187, "highest_NQR_line_MHz": 0.141}, "H7": {"Vzz_1e21_V_per_m2": 2.74, "asymmetry": 0.03, "isotope": "2H", "quadrupole_coupling_size_MHz": 0.19, "highest_NQR_line_MHz": 0.144}, "H8": {"Vzz_1e21_V_per_m2": 2.77, "asymmetry": 0.04, "isotope": "2H", "quadrupole_coupling_size_MHz": 0.192, "highest_NQR_line_MHz": 0.146}, "H9": {"Vzz_1e21_V_per_m2": 2.77, "asymmetry": 0.04, "isotope": "2H", "quadrupole_coupling_size_MHz": 0.191, "highest_NQR_line_MHz": 0.145}, "O1": {"Vzz_1e21_V_per_m2": 19.5, "asymmetry": 0.03, "isotope": "17O", "quadrupole_coupling_size_MHz": 12.1, "highest_NQR_line_MHz": 3.62}, "O2": {"Vzz_1e21_V_per_m2": 19.8, "asymmetry": 0.04, "isotope": "17O", "quadrupole_coupling_size_MHz": 12.2, "highest_NQR_line_MHz": 3.67}, "O3": {"Vzz_1e21_V_per_m2": 19.7, "asymmetry": 0.05, "isotope": "17O", "quadrupole_coupling_size_MHz": 12.2, "highest_NQR_line_MHz": 3.66}, "O4": {"Vzz_1e21_V_per_m2": 19.7, "asymmetry": 0.03, "isotope": "17O", "quadrupole_coupling_size_MHz": 12.2, "highest_NQR_line_MHz": 3.66}, "N": {"Vzz_1e21_V_per_m2": 2.36, "asymmetry": 0.12, "isotope": "14N", "quadrupole_coupling_size_MHz": 1.16, "highest_NQR_line_MHz": 0.909}, "Br": {"Vzz_1e21_V_per_m2": 73.6, "asymmetry": 0.13, "isotope": "79Br", "quadrupole_coupling_size_MHz": 550, "highest_NQR_line_MHz": 276}, "Cl": {"Vzz_1e21_V_per_m2": -0.76, "asymmetry": 0.49, "Vzz_axis": "along a (towards a neighbouring O)", "isotope": "35Cl", "quadrupole_coupling_size_MHz": 1.49, "highest_NQR_line_MHz": 0.776}}}, "structure": {"cell": {"a": 4.838, "b": 6.668, "c": 15.793, "alpha": 99.02, "beta": 96.03, "gamma": 102.65}, "sites": [["C", "2i", 0.0241, 0.2682, 0.2016], ["C", "2i", 0.0102, 0.8866, 0.673], ["C", "2i", 0.0825, 0.1173, 0.2469], ["C", "2i", 0.1167, 0.5836, 0.7656], ["C", "2i", 0.1581, 0.7417, 0.6412], ["C", "2i", 0.2135, 0.5854, 0.6854], ["C", "2i", 0.3698, 0.428, 0.6502], ["H", "2i", 0.0317, -0.0022, 0.3644], ["H", "2i", 0.0664, 0.7369, 0.9302], ["H", "2i", 0.157, 0.4667, 0.8029], ["H", "2i", 0.1945, 0.0036, 0.2202], ["H", "2i", 0.1939, 0.1464, 0.096], ["H", "2i", 0.2555, 0.408, 0.1147], ["H", "2i", 0.2525, 0.3338, 0.5887], ["H", "2i", 0.3991, 0.3254, 0.6959], ["H", "2i", 0.4206, 0.4943, 0.3635], ["O", "2i", 0.1786, 0.1917, 0.9345], ["O", "2i", 0.3434, 0.6647, 0.9975], ["O", "2i", 0.4609, 0.6807, 0.1478], ["O", "2i", 0.4688, 0.9928, 0.0942], ["N", "2i", 0.1072, 0.2706, 0.1154], ["Br", "2i", 0.2966, 0.7639, 0.534], ["Cl", "2i", 0.4758, 0.2131, 0.9243]], "relaxed_in": "r²SCAN+rVV10", "starting_structure": "a measured one from the Crystallography Open Database"}, "ground_state": {"method": "r²SCAN+rVV10", "program": "dft", "energy_above_hull_meV_per_atom": 539, "magnetic_order": "none"}, "notes_on_the_results": {"notes": ["By Löwdin's projections, Cl's p orbital along the axis of Vzz holds 1.00 electrons, and the two across it 1.01 each on average. These counts move charge from anions to cations, so they compare only between sites with like neighbours, and to about 0.03 electron. In our tests an imbalance of under 0.2 electron followed the gradient poorly.", "The remaining notes are on the crystal's structure and ground state.", "Its volume ends 7% smaller than in the measured structure from which it began. The calculation leaves out thermal and zero-point expansion."]}, "run_times": {"this_property": ["r²SCAN+rVV10 single point with electric field gradients (46 atoms, 96 k-points): 31 s on 16 vCPUs (Intel Xeon).", "r²SCAN+rVV10 single point (46 atoms, 96 k-points): 50 s on 16 vCPUs (Intel Xeon).", "Together these used 22 vCPU-minutes."]}}